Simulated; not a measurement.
{"material": "monolayer phosphorene on Pd(111)", "family": "contacts to monolayer semiconductors", "design": {"channel": "phosphorene", "contact": "Pd", "face": null}, "system": "monolayer phosphorene on Pd(111)", "channel": "phosphorene", "contact": "Pd", "contact_structure": "fcc", "contact_face": "(111)", "method": "One unstrained sheet on a slab of the contact, relaxed in r²SCAN+rVV10 by our DFT code, with 0.1 eV of Gaussian smearing, from a structure that the learned potential PET-MAD had chosen and relaxed. The free sheet's HSE06 band edges, with spin–orbit shifts from r²SCAN in VASP, are placed by the electrostatic potential at the sheet's innermost atoms. The values are the cells' weighted mean.", "check_against_measurements": {"summary": "Against published spectra of 18 monolayers on clean conductors (such as those of Bruix et al.), hole barriers were 0.20 eV off (root mean square, and 0.64 at worst), and the change from one channel to another 0.13 eV off, while three monolayer transistors' electron barriers (Xing et al. and Liu et al.) were 0.16 to 0.63 eV under the calculated ones. The change from one contact to another is much less sure: in those spectra it was 0.23 eV off, no better than predicting no change (0.20), and in devices, mostly of thicker flakes that were calculated as one sheet, it was 0.34 eV off against 0.42, a gain that rests on one laboratory's series, with only 5 of 14 large calculated changes measured at half their size or more. One more measured contact gave no result, as its relaxation didn't settle. A later comparison, with one spectrum each of MoSSe, WSSe, PtTe₂, phosphorene, arsenene and PbI₂ (such as that of Sakano et al.), was worse: their hole barriers were 0.38 eV off (0.73 for phosphorene), and a change of channel 0.41 eV, against 0.73 for predicting none. Beyond those, only the dichalcogenides of Mo and W, PtSe₂, InSe and GaSe were compared. The other properties, the metallic compounds and most of the other contacts weren't.", "properties": {"electron barrier": {"bar": "missed, with an error of 0.23 eV in a change of contact in spectra, against 0.20 for predicting no change, though it met the bar in devices and, over all the spectra, for a change of channel", "least_change_taken_as_resolved": "0.45 eV"}, "hole barrier": {"bar": "missed, with an error of 0.23 eV in a change of contact in spectra, against 0.20 for predicting no change, though it met the bar in devices and, over all the spectra, for a change of channel", "least_change_taken_as_resolved": "0.45 eV"}}, "failed": {"a barrier's change between two contacts, against spectra": "an error in a change of 0.23 eV, against a bar of 0.40 and 0.20 for predicting no change, though it beat that against devices"}}, "limits": "This is an ideal, clean and static contact to an undoped sheet, unlike a metal that is evaporated straight onto one. The free sheet's edges are moved rigidly, which leaves out the contact's screening of the gap and the mixing of their states. Barriers read from transistors can be far lower. Only pure Fe, Co and Ni have spin, and no charge density wave is looked for, though a contact's free top layer can relax into one. The sheet can shift one thin slab's work function by up to about 0.3 eV.", "caution": "Some of these results are doubtful; see the notes after them.", "definitions": "The electron barrier is the sheet's conduction edge less the Fermi level, and the hole barrier the Fermi level less its valence edge. The spacing is between the two facing planes of atoms. The work of separation parts the two without letting either relax.", "free_sheet": {"structure": "black phosphorus", "lattice_A": [3.287, 4.587], "ionisation_energy_eV": 5.432, "electron_affinity_eV": 3.915}, "values": {"electron_barrier_eV": 0.489, "hole_barrier_eV": 1.028, "work_function_of_slab_underside_eV": 5.353, "vacuum_level_change_on_adding_sheet_eV": -0.774, "rigid_work_of_separation_J_per_m2": 2.841, "spacing_between_outer_planes_A": 1.961}, "cells": [{"contact_thickness": "4 planes", "contact_strains": [-0.0021, -0.0116], "area_A2": 135.67, "weight": 0.5, "values": {"electron_barrier_eV": 0.483, "hole_barrier_eV": 1.034, "work_function_of_slab_underside_eV": 5.351, "vacuum_level_change_on_adding_sheet_eV": -0.776, "rigid_work_of_separation_J_per_m2": 2.819, "spacing_between_outer_planes_A": 1.958}, "largest_force_eV_per_A": 0.015, "structure_from_learned_potential": {"cell_A": [[-9.86, 0.0, 0.0], [-3.287, -13.76, 0.0], [0.0, 0.0, 25.275]], "symbols": ["P", "P", "P", "P", "P", "P", "P", "P", "P", "P", "P", "P", "P", "P", "P", "P", "P", "P", "P", "P", "P", "P", "P", "P", "P", "P", "P", "P", "P", "P", "P", "P", "P", "P", "P", "P", "Pd", "Pd", "Pd", "Pd", "Pd", "Pd", "Pd", "Pd", "Pd", "Pd", "Pd", "Pd", "Pd", "Pd", "Pd", "Pd", "Pd", "Pd", "Pd", "Pd", "Pd", "Pd", "Pd", "Pd", "Pd", "Pd", "Pd", "Pd", "Pd", "Pd", "Pd", "Pd", "Pd", "Pd", "Pd", "Pd", "Pd", "Pd", "Pd", "Pd", "Pd", "Pd", "Pd", "Pd", "Pd", "Pd", "Pd", "Pd", "Pd", "Pd", "Pd", "Pd", "Pd", "Pd", "Pd", "Pd", "Pd", "Pd", "Pd", "Pd", "Pd", "Pd", "Pd", "Pd", "Pd", "Pd", "Pd", "Pd", "Pd", "Pd", "Pd", "Pd", "Pd", "Pd", "Pd", "Pd", "Pd", "Pd", "Pd", "Pd", "Pd", "Pd", "Pd", "Pd"], "positions_A": [[-17.431, -8.858, 18.134], [-15.797, -7.411, 18.067], [-15.818, -6.588, 15.908], [-17.323, -4.966, 15.922], [-17.446, -4.247, 18.096], [-15.821, -2.788, 18.255], [-15.856, -1.937, 16.146], [-17.511, -0.524, 16.014], [-14.176, -8.878, 18.069], [-12.496, -7.471, 18.119], [-12.499, -6.55, 16.076], [-14.147, -5.132, 16.178], [-14.167, -4.26, 18.275], [-12.534, -2.817, 18.069], [-12.694, -2.118, 15.897], [-14.199, -0.455, 15.838], [-14.182, 0.34, 18.017], [-12.536, 1.772, 18.079], [-12.521, 2.581, 15.938], [-14.136, 4.089, 15.983], [-10.831, -8.884, 17.968], [-9.204, -7.415, 18.02], [-9.093, -6.552, 15.881], [-10.818, -5.146, 16.05], [-10.881, -4.262, 18.133], [-9.242, -2.809, 18.139], [-9.3, -1.971, 16.038], [-11.026, -0.576, 15.872], [-10.895, 0.341, 17.994], [-9.285, 1.824, 17.896], [-9.21, 2.626, 15.761], [-10.898, 4.073, 15.908], [-7.632, 0.407, 18.061], [-5.946, 1.803, 18.041], [-5.937, 2.645, 15.899], [-7.584, 4.136, 15.814], [-11.269, -11.865, 13.921], [-8.625, -12.513, 14.217], [-9.372, -9.824, 13.792], [-10.134, -7.215, 13.921], [-5.946, -13.023, 14.514], [-6.73, -10.482, 13.76], [-7.491, -7.898, 14.546], [-8.27, -5.256, 13.761], [-9.077, -2.66, 13.888], [-4.057, -11.169, 13.804], [-4.825, -8.496, 14.042], [-5.601, -5.888, 13.734], [-6.444, -3.349, 14.466], [-7.206, -0.695, 13.785], [-2.158, -9.142, 13.863], [-2.95, -6.542, 13.818], [-3.733, -3.843, 14.441], [-4.55, -1.321, 13.708], [-1.108, -4.556, 13.872], [-1.899, -1.942, 13.775], [-0.028, -0.006, 13.919], [-2.922, -12.231, 11.571], [-10.121, -12.886, 11.571], [-10.903, -10.265, 11.571], [-1.826, -7.644, 11.571], [-7.46, -13.541, 11.571], [-8.243, -10.92, 11.571], [-9.025, -8.3, 11.571], [-9.808, -5.679, 11.571], [-10.59, -3.058, 11.571], [-5.582, -11.576, 11.571], [-6.365, -8.955, 11.571], [-7.147, -6.334, 11.571], [-7.93, -3.713, 11.571], [-8.712, -1.092, 11.571], [-3.704, -9.61, 11.571], [-4.486, -6.989, 11.571], [-5.269, -4.368, 11.571], [-6.052, -1.747, 11.571], [-2.608, -5.023, 11.571], [-3.391, -2.402, 11.571], [-1.513, -0.437, 11.571], [-4.434, -12.668, 9.29], [-11.634, -13.323, 9.29], [-12.416, -10.702, 9.29], [-3.339, -8.081, 9.29], [-5.686, -0.218, 9.29], [-9.756, -11.357, 9.29], [-10.538, -8.736, 9.29], [-1.461, -6.115, 9.29], [-2.243, -3.494, 9.29], [-7.095, -12.012, 9.29], [-7.878, -9.392, 9.29], [-8.66, -6.771, 9.29], [-9.443, -4.15, 9.29], [-10.225, -1.529, 9.29], [-5.217, -10.047, 9.29], [-5.999, -7.426, 9.29], [-6.782, -4.805, 9.29], [-7.564, -2.184, 9.29], [-4.121, -5.46, 9.29], [-4.904, -2.839, 9.29], [-3.026, -0.874, 9.29], [-5.947, -13.104, 7.0], [0.0, 0.0, 7.0], [-4.069, -11.139, 7.0], [-4.852, -8.518, 7.0], [-7.199, -0.655, 7.0], [-11.268, -11.794, 7.0], [-2.191, -9.173, 7.0], [-2.974, -6.552, 7.0], [-3.756, -3.931, 7.0], [-8.608, -12.449, 7.0], [-9.39, -9.828, 7.0], [-10.173, -7.207, 7.0], [-10.956, -4.586, 7.0], [-1.878, -1.966, 7.0], [-6.73, -10.484, 7.0], [-7.512, -7.863, 7.0], [-8.295, -5.242, 7.0], [-9.077, -2.621, 7.0], [-5.634, -5.897, 7.0], [-6.417, -3.276, 7.0], [-4.539, -1.31, 7.0]]}, "structure_after_dft": {"cell_A": [[-9.86, 0.0, 0.0], [-3.287, -13.76, 0.0], [0.0, 0.0, 25.275]], "symbols": ["P", "P", "P", "P", "P", "P", "P", "P", "P", "P", "P", "P", "P", "P", "P", "P", "P", "P", "P", "P", "P", "P", "P", "P", "P", "P", "P", "P", "P", "P", "P", "P", "P", "P", "P", "P", "Pd", "Pd", "Pd", "Pd", "Pd", "Pd", "Pd", "Pd", "Pd", "Pd", "Pd", "Pd", "Pd", "Pd", "Pd", "Pd", "Pd", "Pd", "Pd", "Pd", "Pd", "Pd", "Pd", "Pd", "Pd", "Pd", "Pd", "Pd", "Pd", "Pd", "Pd", "Pd", "Pd", "Pd", "Pd", "Pd", "Pd", "Pd", "Pd", "Pd", "Pd", "Pd", "Pd", "Pd", "Pd", "Pd", "Pd", "Pd", "Pd", "Pd", "Pd", "Pd", "Pd", "Pd", "Pd", "Pd", "Pd", "Pd", "Pd", "Pd", "Pd", "Pd", "Pd", "Pd", "Pd", "Pd", "Pd", "Pd", "Pd", "Pd", "Pd", "Pd", "Pd", "Pd", "Pd", "Pd", "Pd", "Pd", "Pd", "Pd", "Pd", "Pd", "Pd", "Pd"], "positions_A": [[-17.446, -8.877, 18.091], [-15.818, -7.427, 18.045], [-15.822, -6.583, 15.872], [-17.332, -4.977, 15.94], [-17.432, -4.266, 18.133], [-15.817, -2.8, 18.294], [-15.838, -1.954, 16.181], [-17.491, -0.547, 15.99], [-14.187, -8.888, 18.02], [-12.514, -7.48, 18.084], [-12.514, -6.53, 16.034], [-14.164, -5.123, 16.193], [-14.156, -4.262, 18.298], [-12.527, -2.816, 18.117], [-12.654, -2.118, 15.924], [-14.18, -0.498, 15.824], [-14.175, 0.346, 18.005], [-12.537, 1.784, 18.052], [-12.523, 2.575, 15.896], [-14.135, 4.082, 15.929], [-10.846, -8.883, 17.95], [-9.213, -7.417, 18.003], [-9.101, -6.52, 15.872], [-10.824, -5.131, 16.046], [-10.875, -4.264, 18.141], [-9.23, -2.825, 18.145], [-9.29, -1.981, 16.042], [-11.008, -0.597, 15.863], [-10.892, 0.345, 17.973], [-9.276, 1.824, 17.888], [-9.188, 2.628, 15.734], [-10.889, 4.037, 15.868], [-7.623, 0.409, 18.038], [-5.944, 1.811, 17.99], [-5.948, 2.662, 15.834], [-7.587, 4.146, 15.786], [-11.246, -11.891, 13.924], [-8.592, -12.522, 14.175], [-9.386, -9.834, 13.775], [-10.14, -7.224, 13.947], [-5.949, -13.042, 14.456], [-6.714, -10.468, 13.759], [-7.495, -7.874, 14.486], [-8.285, -5.243, 13.779], [-9.077, -2.655, 13.905], [-4.043, -11.16, 13.812], [-4.831, -8.455, 14.072], [-5.606, -5.854, 13.716], [-6.442, -3.348, 14.488], [-7.216, -0.701, 13.784], [-2.179, -9.124, 13.87], [-2.947, -6.527, 13.804], [-3.737, -3.832, 14.455], [-4.566, -1.333, 13.697], [-1.115, -4.534, 13.887], [-1.908, -1.936, 13.792], [-0.038, 0.012, 13.926], [-2.922, -12.231, 11.569], [-10.121, -12.886, 11.569], [-10.903, -10.265, 11.569], [-1.826, -7.644, 11.569], [-7.46, -13.541, 11.569], [-8.243, -10.92, 11.569], [-9.025, -8.3, 11.569], [-9.808, -5.679, 11.569], [-10.59, -3.058, 11.569], [-5.582, -11.576, 11.569], [-6.365, -8.955, 11.569], [-7.147, -6.334, 11.569], [-7.93, -3.713, 11.569], [-8.712, -1.092, 11.569], [-3.704, -9.61, 11.569], [-4.486, -6.989, 11.569], [-5.269, -4.368, 11.569], [-6.052, -1.747, 11.569], [-2.608, -5.023, 11.569], [-3.391, -2.402, 11.569], [-1.513, -0.437, 11.569], [-4.434, -12.668, 9.299], [-11.634, -13.323, 9.299], [-12.416, -10.702, 9.299], [-3.339, -8.081, 9.299], [-5.686, -0.218, 9.299], [-9.756, -11.357, 9.299], [-10.538, -8.736, 9.299], [-1.461, -6.115, 9.299], [-2.243, -3.494, 9.299], [-7.095, -12.012, 9.299], [-7.878, -9.392, 9.299], [-8.66, -6.771, 9.299], [-9.443, -4.15, 9.299], [-10.225, -1.529, 9.299], [-5.217, -10.047, 9.299], [-5.999, -7.426, 9.299], [-6.782, -4.805, 9.299], [-7.564, -2.184, 9.299], [-4.121, -5.46, 9.299], [-4.904, -2.839, 9.299], [-3.026, -0.874, 9.299], [-5.947, -13.104, 7.018], [0.0, 0.0, 7.018], [-4.069, -11.139, 7.018], [-4.852, -8.518, 7.018], [-7.199, -0.655, 7.018], [-11.268, -11.794, 7.018], [-2.191, -9.173, 7.018], [-2.974, -6.552, 7.018], [-3.756, -3.931, 7.018], [-8.608, -12.449, 7.018], [-9.39, -9.828, 7.018], [-10.173, -7.207, 7.018], [-10.956, -4.586, 7.018], [-1.878, -1.966, 7.018], [-6.73, -10.484, 7.018], [-7.512, -7.863, 7.018], [-8.295, -5.242, 7.018], [-9.077, -2.621, 7.018], [-5.634, -5.897, 7.018], [-6.417, -3.276, 7.018], [-4.539, -1.31, 7.018]]}}, {"contact_thickness": "5 planes", "contact_strains": [-0.0021, -0.0116], "area_A2": 135.67, "weight": 0.5, "values": {"electron_barrier_eV": 0.495, "hole_barrier_eV": 1.022, "work_function_of_slab_underside_eV": 5.356, "vacuum_level_change_on_adding_sheet_eV": -0.772, "rigid_work_of_separation_J_per_m2": 2.863, "spacing_between_outer_planes_A": 1.964}, "largest_force_eV_per_A": 0.016, "structure_from_learned_potential": {"cell_A": [[-9.86, 0.0, 0.0], [-3.287, -13.76, 0.0], [0.0, 0.0, 27.543]], "symbols": ["P", "P", "P", "P", "P", "P", "P", "P", "P", "P", "P", "P", "P", "P", "P", "P", "P", "P", "P", "P", "P", "P", "P", "P", "P", "P", "P", "P", "P", "P", "P", "P", "P", "P", "P", "P", "Pd", "Pd", "Pd", "Pd", "Pd", "Pd", "Pd", "Pd", "Pd", "Pd", "Pd", "Pd", "Pd", "Pd", "Pd", "Pd", "Pd", "Pd", "Pd", "Pd", "Pd", "Pd", "Pd", "Pd", "Pd", "Pd", "Pd", "Pd", "Pd", "Pd", "Pd", "Pd", "Pd", "Pd", "Pd", "Pd", "Pd", "Pd", "Pd", "Pd", "Pd", "Pd", "Pd", "Pd", "Pd", "Pd", "Pd", "Pd", "Pd", "Pd", "Pd", "Pd", "Pd", "Pd", "Pd", "Pd", "Pd", "Pd", "Pd", "Pd", "Pd", "Pd", "Pd", "Pd", "Pd", "Pd", "Pd", "Pd", "Pd", "Pd", "Pd", "Pd", "Pd", "Pd", "Pd", "Pd", "Pd", "Pd", "Pd", "Pd", "Pd", "Pd", "Pd", "Pd", "Pd", "Pd", "Pd", "Pd", "Pd", "Pd", "Pd", "Pd", "Pd", "Pd", "Pd", "Pd", "Pd", "Pd", "Pd", "Pd", "Pd", "Pd", "Pd", "Pd", "Pd"], "positions_A": [[-14.33, -14.712, 20.369], [-12.705, -13.251, 20.521], [-12.742, -12.405, 18.408], [-14.398, -10.99, 18.278], [-14.373, -10.063, 20.326], [-12.686, -8.669, 20.31], [-12.674, -7.82, 18.171], [-14.319, -6.326, 18.094], [-11.053, -14.724, 20.543], [-9.417, -13.285, 20.336], [-9.578, -12.592, 18.163], [-11.082, -10.925, 18.106], [-11.062, -10.13, 20.285], [-9.415, -8.699, 20.344], [-9.396, -7.887, 18.204], [-11.012, -6.381, 18.274], [-11.023, -5.566, 20.425], [-9.392, -4.117, 20.356], [-9.42, -3.292, 18.198], [-10.926, -1.676, 18.197], [-7.765, -14.73, 20.407], [-6.126, -13.276, 20.413], [-6.182, -12.444, 18.309], [-7.909, -11.052, 18.14], [-7.775, -10.132, 20.259], [-6.167, -8.648, 20.164], [-6.086, -7.834, 18.032], [-7.777, -6.389, 18.182], [-7.772, -5.586, 20.348], [-6.092, -4.179, 20.4], [-6.098, -3.261, 18.355], [-7.745, -1.84, 18.448], [-4.426, -5.592, 20.252], [-2.799, -4.125, 20.306], [-2.689, -3.269, 18.163], [-4.414, -1.862, 18.327], [-11.281, -11.803, 15.98], [-8.629, -12.425, 16.048], [-9.392, -9.741, 16.779], [-10.176, -7.202, 16.034], [-5.948, -13.145, 16.163], [-6.758, -10.489, 16.191], [-7.499, -7.894, 16.08], [-8.27, -5.226, 16.294], [-9.046, -2.616, 16.014], [-4.076, -11.177, 16.054], [-4.852, -8.588, 16.203], [-5.599, -5.867, 16.134], [-6.395, -3.27, 16.096], [-7.18, -0.567, 16.702], [-2.21, -9.235, 16.501], [-2.954, -6.546, 16.065], [-3.716, -3.939, 16.201], [-4.553, -1.281, 16.145], [-1.072, -4.617, 16.834], [-1.854, -1.98, 16.034], [-0.029, -0.07, 16.734], [-2.922, -12.231, 13.843], [-10.121, -12.886, 13.843], [-10.903, -10.265, 13.843], [-1.826, -7.644, 13.843], [-7.46, -13.541, 13.843], [-8.243, -10.92, 13.843], [-9.025, -8.3, 13.843], [-9.808, -5.679, 13.843], [-10.59, -3.058, 13.843], [-5.582, -11.576, 13.843], [-6.365, -8.955, 13.843], [-7.147, -6.334, 13.843], [-7.93, -3.713, 13.843], [-8.712, -1.092, 13.843], [-3.704, -9.61, 13.843], [-4.486, -6.989, 13.843], [-5.269, -4.368, 13.843], [-6.052, -1.747, 13.843], [-2.608, -5.023, 13.843], [-3.391, -2.402, 13.843], [-1.513, -0.437, 13.843], [-4.434, -12.668, 11.557], [-11.634, -13.323, 11.557], [-12.416, -10.702, 11.557], [-3.339, -8.081, 11.557], [-5.686, -0.218, 11.557], [-9.756, -11.357, 11.557], [-10.538, -8.736, 11.557], [-1.461, -6.115, 11.557], [-2.243, -3.494, 11.557], [-7.095, -12.012, 11.557], [-7.878, -9.392, 11.557], [-8.66, -6.771, 11.557], [-9.443, -4.15, 11.557], [-10.225, -1.529, 11.557], [-5.217, -10.047, 11.557], [-5.999, -7.426, 11.557], [-6.782, -4.805, 11.557], [-7.564, -2.184, 11.557], [-4.121, -5.46, 11.557], [-4.904, -2.839, 11.557], [-3.026, -0.874, 11.557], [-5.947, -13.104, 9.289], [0.0, 0.0, 9.289], [-4.069, -11.139, 9.289], [-4.852, -8.518, 9.289], [-7.199, -0.655, 9.289], [-11.268, -11.794, 9.289], [-2.191, -9.173, 9.289], [-2.974, -6.552, 9.289], [-3.756, -3.931, 9.289], [-8.608, -12.449, 9.289], [-9.39, -9.828, 9.289], [-10.173, -7.207, 9.289], [-10.956, -4.586, 9.289], [-1.878, -1.966, 9.289], [-6.73, -10.484, 9.289], [-7.512, -7.863, 9.289], [-8.295, -5.242, 9.289], [-9.077, -2.621, 9.289], [-5.634, -5.897, 9.289], [-6.417, -3.276, 9.289], [-4.539, -1.31, 9.289], [-7.46, -13.541, 7.0], [-1.513, -0.437, 7.0], [-5.582, -11.576, 7.0], [-6.365, -8.955, 7.0], [-8.712, -1.092, 7.0], [-12.781, -12.231, 7.0], [-3.704, -9.61, 7.0], [-4.486, -6.989, 7.0], [-5.269, -4.368, 7.0], [-10.121, -12.886, 7.0], [-10.903, -10.265, 7.0], [-11.686, -7.644, 7.0], [-2.608, -5.023, 7.0], [-3.391, -2.402, 7.0], [-8.243, -10.92, 7.0], [-9.025, -8.3, 7.0], [-9.808, -5.679, 7.0], [-10.59, -3.058, 7.0], [-7.147, -6.334, 7.0], [-7.93, -3.713, 7.0], [-6.052, -1.747, 7.0]]}, "structure_after_dft": {"cell_A": [[-9.86, 0.0, 0.0], [-3.287, -13.76, 0.0], [0.0, 0.0, 27.543]], "symbols": ["P", "P", "P", "P", "P", "P", "P", "P", "P", "P", "P", "P", "P", "P", "P", "P", "P", "P", "P", "P", "P", "P", "P", "P", "P", "P", "P", "P", "P", "P", "P", "P", "P", "P", "P", "P", "Pd", "Pd", "Pd", "Pd", "Pd", "Pd", "Pd", "Pd", "Pd", "Pd", "Pd", "Pd", "Pd", "Pd", "Pd", "Pd", "Pd", "Pd", "Pd", "Pd", "Pd", "Pd", "Pd", "Pd", "Pd", "Pd", "Pd", "Pd", "Pd", "Pd", "Pd", "Pd", "Pd", "Pd", "Pd", "Pd", "Pd", "Pd", "Pd", "Pd", "Pd", "Pd", "Pd", "Pd", "Pd", "Pd", "Pd", "Pd", "Pd", "Pd", "Pd", "Pd", "Pd", "Pd", "Pd", "Pd", "Pd", "Pd", "Pd", "Pd", "Pd", "Pd", "Pd", "Pd", "Pd", "Pd", "Pd", "Pd", "Pd", "Pd", "Pd", "Pd", "Pd", "Pd", "Pd", "Pd", "Pd", "Pd", "Pd", "Pd", "Pd", "Pd", "Pd", "Pd", "Pd", "Pd", "Pd", "Pd", "Pd", "Pd", "Pd", "Pd", "Pd", "Pd", "Pd", "Pd", "Pd", "Pd", "Pd", "Pd", "Pd", "Pd", "Pd", "Pd", "Pd"], "positions_A": [[-14.313, -14.739, 20.407], [-12.7, -13.271, 20.566], [-12.714, -12.43, 18.452], [-14.365, -11.021, 18.256], [-14.358, -10.062, 20.3], [-12.677, -8.662, 20.256], [-12.685, -7.807, 18.104], [-14.324, -6.326, 18.067], [-11.032, -14.725, 20.564], [-9.403, -13.279, 20.383], [-9.523, -12.588, 18.189], [-11.056, -10.975, 18.09], [-11.049, -10.13, 20.267], [-9.411, -8.692, 20.316], [-9.4, -7.894, 18.16], [-11.01, -6.389, 18.207], [-11.044, -5.582, 20.369], [-9.418, -4.13, 20.324], [-9.423, -3.284, 18.152], [-10.939, -1.69, 18.213], [-7.755, -14.733, 20.41], [-6.108, -13.294, 20.414], [-6.162, -12.454, 18.31], [-7.878, -11.066, 18.133], [-7.764, -10.129, 20.24], [-6.152, -8.645, 20.157], [-6.069, -7.838, 18.008], [-7.77, -6.427, 18.144], [-7.79, -5.594, 20.294], [-6.114, -4.187, 20.354], [-6.118, -3.234, 18.308], [-7.767, -1.822, 18.459], [-4.448, -5.595, 20.229], [-2.816, -4.126, 20.28], [-2.703, -3.239, 18.151], [-4.423, -1.844, 18.316], [-11.295, -11.808, 15.966], [-8.64, -12.424, 16.06], [-9.393, -9.764, 16.714], [-10.161, -7.192, 16.028], [-5.946, -13.131, 16.171], [-6.771, -10.475, 16.188], [-7.483, -7.885, 16.084], [-8.272, -5.197, 16.313], [-9.049, -2.588, 15.989], [-4.083, -11.178, 16.052], [-4.833, -8.607, 16.2], [-5.613, -5.847, 16.138], [-6.391, -3.256, 16.076], [-7.184, -0.559, 16.704], [-2.178, -9.237, 16.445], [-2.969, -6.553, 16.046], [-3.715, -3.938, 16.212], [-4.557, -1.264, 16.149], [-1.075, -4.591, 16.759], [-1.861, -1.959, 16.047], [-0.022, -0.068, 16.757], [-2.922, -12.231, 13.836], [-10.121, -12.886, 13.836], [-10.903, -10.265, 13.836], [-1.826, -7.644, 13.836], [-7.46, -13.541, 13.836], [-8.243, -10.92, 13.836], [-9.025, -8.3, 13.836], [-9.808, -5.679, 13.836], [-10.59, -3.058, 13.836], [-5.582, -11.576, 13.836], [-6.365, -8.955, 13.836], [-7.147, -6.334, 13.836], [-7.93, -3.713, 13.836], [-8.712, -1.092, 13.836], [-3.704, -9.61, 13.836], [-4.486, -6.989, 13.836], [-5.269, -4.368, 13.836], [-6.052, -1.747, 13.836], [-2.608, -5.023, 13.836], [-3.391, -2.402, 13.836], [-1.513, -0.437, 13.836], [-4.434, -12.668, 11.566], [-11.634, -13.323, 11.566], [-12.416, -10.702, 11.566], [-3.339, -8.081, 11.566], [-5.686, -0.218, 11.566], [-9.756, -11.357, 11.566], [-10.538, -8.736, 11.566], [-1.461, -6.115, 11.566], [-2.243, -3.494, 11.566], [-7.095, -12.012, 11.566], [-7.878, -9.392, 11.566], [-8.66, -6.771, 11.566], [-9.443, -4.15, 11.566], [-10.225, -1.529, 11.566], [-5.217, -10.047, 11.566], [-5.999, -7.426, 11.566], [-6.782, -4.805, 11.566], [-7.564, -2.184, 11.566], [-4.121, -5.46, 11.566], [-4.904, -2.839, 11.566], [-3.026, -0.874, 11.566], [-5.947, -13.104, 9.301], [0.0, 0.0, 9.301], [-4.069, -11.139, 9.301], [-4.852, -8.518, 9.301], [-7.199, -0.655, 9.301], [-11.268, -11.794, 9.301], [-2.191, -9.173, 9.301], [-2.974, -6.552, 9.301], [-3.756, -3.931, 9.301], [-8.608, -12.449, 9.301], [-9.39, -9.828, 9.301], [-10.173, -7.207, 9.301], [-10.956, -4.586, 9.301], [-1.878, -1.966, 9.301], [-6.73, -10.484, 9.301], [-7.512, -7.863, 9.301], [-8.295, -5.242, 9.301], [-9.077, -2.621, 9.301], [-5.634, -5.897, 9.301], [-6.417, -3.276, 9.301], [-4.539, -1.31, 9.301], [-7.46, -13.541, 7.024], [-1.513, -0.437, 7.024], [-5.582, -11.576, 7.024], [-6.365, -8.955, 7.024], [-8.712, -1.092, 7.024], [-12.781, -12.231, 7.024], [-3.704, -9.61, 7.024], [-4.486, -6.989, 7.024], [-5.269, -4.368, 7.024], [-10.121, -12.886, 7.024], [-10.903, -10.265, 7.024], [-11.686, -7.644, 7.024], [-2.608, -5.023, 7.024], [-3.391, -2.402, 7.024], [-8.243, -10.92, 7.024], [-9.025, -8.3, 7.024], [-9.808, -5.679, 7.024], [-10.59, -3.058, 7.024], [-7.147, -6.334, 7.024], [-7.93, -3.713, 7.024], [-6.052, -1.747, 7.024]]}}], "notes_on_the_results": {"notes": ["in the first cell, the contact's top atoms have rearranged, by up to 0.52 Å over the learned potential's relaxation and DFT's, while the slab's underside was held flat, so the barriers and the step in the vacuum level include any change that this makes in the contact", "in the second cell, the contact's top atoms have rearranged, by up to 0.52 Å over the learned potential's relaxation and DFT's, while the slab's underside was held flat, so the barriers and the step in the vacuum level include any change that this makes in the contact", "the sheet is bound by over 2 J/m², so mixed states probably fill its gap, and the barriers only say where the free sheet's edges would lie"]}, "run_times": ["starting structure from the learned potential PET-MAD, 2 runs (120 to 141 atoms): 87 to 88 s each on 16 vCPUs (Intel Xeon).", "r²SCAN+rVV10 relaxation in our DFT code, 2 runs (120 to 141 atoms): 327 to 542 s each on 60 vCPUs (AMD EPYC).", "r²SCAN+rVV10 single point in our DFT code, 2 runs (120 to 141 atoms): 135 to 203 s each on 60 vCPUs (AMD EPYC).", "r²SCAN+rVV10 single points on the whole and its two parts in our DFT code, 2 runs (120 to 141 atoms): 181 to 482 s each on 60 vCPUs (AMD EPYC, Intel Xeon)."]}